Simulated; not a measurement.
{"formula": "Ag2CdSiTe4", "space_group": "I-42m", "property": "point defect", "of": {"defect": "Li on Cd's site"}, "method": {"name": "HSE06 supercell at one k-point, with the atoms held where r²SCAN+rVV10 left them after a search in PBEsol, and corrected for its size", "program": "VASP 6.6.1, with our DFT code for the band gap and the permittivities, and pydefect 0.10.1 for the correction", "known_error": "Only two deep acceptors' levels were checked, which were 0.06 and 0.13 eV deeper than measured."}, "notes": ["Charges from +1 to −1 were calculated, in a supercell of 48 atoms whose images lie 11.7 Å apart. There, at one mean-value k-point, away from Γ, VASP relaxed six defect structures with PBEsol, and then, with r²SCAN+rVV10, the best at each charge that the defect held. A relaxation stops, often at its first step in the second functional, once it is predicted to gain under 4 meV more in the first or 8 meV in the second, and that gain is counted. One that runs out of steps may have up to 50 meV left. The size correction (after Kumagai and Oba) uses a static permittivity of 11.0 to 12.1 by axis.", "Only the nearest neighbours are listed, so longer bonds may be left out.", "A shallow level's depth isn't the hybrid's own, since the model takes its mass and permittivity from the study in r²SCAN.", "The remaining notes are on the crystal's structure and ground state.", "r²SCAN+rVV10 puts Cu's and Ag's filled d levels too high, so such a compound's gap is typically 0.6 to 1.1 eV too narrow, and can close.", "With spin–orbit coupling a gap in r²SCAN+rVV10 is usually too narrow, so it needn't be nearer the real one than the gap without."], "structure": {"cell": {"a": 6.269, "c": 12.613}, "sites": [["Ag", "4d", 0, 0.5, 0.25], ["Cd", "2a", 0, 0, 0], ["Si", "2b", 0, 0, 0.5], ["Te", "8i", 0.2276, 0.2276, 0.3785]], "relaxed_in": "r²SCAN+rVV10", "starting_structure": "a calculated one, made by putting other elements into a structure from the Materials Project or the Crystallography Open Database and relaxing it with the learned potential PET-OMat"}, "values": {"host_band_gap_eV": 1.11, "stable_charges": [0, -1], "transition_levels": [{"charges": "0/-1", "above_valence_band_eV": 0.04, "below_conduction_band_eV": 1.07, "kind": "shallow acceptor"}]}, "ground_state": {"method": "r²SCAN+rVV10", "program": "our DFT code", "energy_above_hull_meV_per_atom": 13, "magnetic_order": "none"}, "notes_on_the_results": {"notes": ["VASP then ran HSE06 on two of the defect's structures and on the perfect cell, with the atoms held. Those are the states that were stable in r²SCAN or might become so, and the hybrid hasn't tested any other charge. The valence-band top is the perfect cell's highest level, moved by r²SCAN's step from its k-point to the true top, and the gap of 1.1 eV is HSE06's by our DFT code. These values leave out spin–orbit coupling, which narrows the ground state's gap by 0.19 eV.", "As the Fermi level rises through the gap, the defect's charge goes from 0 to −1. (0/−1) is shallow: no deeper state of its hole was found, and a hydrogen-like model with a calculated band mass of 0.45 free-electron masses binds it by roughly 0.044 eV. No positive state was found to be stable in the gap.", "Counting from the valence-band top, the study from r²SCAN+rVV10's energies, in the same gap, has (0/−1) shallow, about 0.044 eV from the valence-band top by a hydrogen-like model.", "At a charge of −1, it has 4 Te at 2.80 Å, where Cd had 4 Te at 2.86 Å."]}, "run_times": {"this_property": ["Our DFT code, r²SCAN single point, 2 runs (8 atoms): 8 s (36 k-points) and 8 s (147 k-points) on 4 vCPUs (AMD EPYC).", "Our DFT code, r²SCAN single point with band energies, 5 runs (8 atoms): from 7 s (5×5×5 k-mesh, bands at 11 k-points) to 16 s (5×5×5 k-mesh, bands at 61 k-points) on 4 vCPUs, summing to 55 s.", "Our DFT code, HSE06 single point with band energies (8 atoms, 75 k-points, bands at 2 k-points): 79 s on 16 vCPUs (AMD EPYC).", "Our DFT code, HSE06 single point (8 atoms, 75 k-points): 25 s on 16 vCPUs (Intel Xeon 6975P-C).", "Our DFT code, r²SCAN DFPT Γ-point phonons, permittivity and Born charges with their ground state (8 atoms, 147 k-points, further k-points of its own for the field's response): 4.5 min on 4 vCPUs (Intel Xeon 6975P-C).", "pydefect, finite-size charge corrections, 6 runs: 2 to 3 s each on 4 vCPUs, summing to 17 s.", "Its runs, timed or not, include those on the perfect crystal, and the semilocal search for the defect's structures."]}}